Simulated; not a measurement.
{"material": "amorphous SiO₂/largely crystalline HfO₂ with an oxide layer of 50% Be and 50% Ra", "family": "dipole layers between amorphous silica and largely crystalline hafnia", "design": {"dopant": "Ra", "codopant": "Be", "share": 50}, "added_cations_1e14_per_cm2": {"Be": 3.63, "Ra": 3.63}, "method": "Learned potentials made this structure. NEP89 quenched the two films, and PET-MAD relaxed them, and then, with every mass set to 25 u, melted the middle of the stack at 5000 K, held it at 3200 K for 4.5 ps, cooled it to 1400 K in 9 ps and then to 100 K, and relaxed it. r²SCAN at 500 eV (PAW, Γ point, dipole correction) then relaxed it for up to 12 steps, towards 0.12 eV/Å. Atoms tagged 0 stayed where the potentials put them, and those tagged 2 moved as one body. The undoped stacks' and crystalline oxides' values were calculated beforehand in the DFT code, with the same PAW files. A threshold shift is the vacuum step of a blank, which is the same stack with a layer of HfO₂, less this stack's.", "check_against_measurements": "This method missed its check: for six elements, differences between mean shifts were 0.32 V off, where 0.25 was allowed and predicting no change gives 0.44. That supports a large change's direction, and not its size. The other quantities are unchecked. No measured shift was compared for Be. No measured shift was compared for Ra.", "limits": "There is no silicon channel, gate metal or fixed charge, and the layer was put at the interface by hand. The potentials have no explicit long-range electrostatics. PET-MAD's energies favour large dipoles more than r²SCAN's do, so it probably exaggerates differences between layers. The slab's free faces can set its gap. The melt's height is fixed by an assumed volume for each oxide, which the added thickness mostly repeats.", "note": "This is one small glass. Its step scatters from glass to glass by 0.6 to 1.2 V, depending on the layer, so only the mean of many is a prediction. A state's shares are as the DFT code divides it among the atoms, and another division would give other shares.", "zero_of_the_shifts": "The blank only adds HfO₂ to HfO₂, which should shift nothing, yet its vacuum step lies 0.26 ± 0.05 V from that of the stack with no layer, for an unknown cause. So the zero of these shifts is unsure by about that much, and those from the blank were mostly more negative than the measured ones.", "threshold_shift_of_all_cells_V": {"mean": -0.628, "standard_error": 0.077, "cells": 128, "mean_from_the_stack_with_no_layer": -0.363}, "r2SCAN": {"vacuum_step_hafnia_less_silica_eV": 0.076, "slab_gap_eV": 3.905, "highest_filled_state_shares": {"Si": 0.01, "O": 0.94, "Hf": 0.03, "Ra": 0.01, "Be": 0.01}, "lowest_empty_state_shares": {"Si": 0.23, "O": 0.69, "Hf": 0.01, "Ra": 0.04, "Be": 0.02}, "threshold_shift_V": -1.854, "largest_force_left_eV_per_angstrom": 0.051, "dopants": {"Be": {"effective_coordination_number": 3.03, "oxygen_bond_angstrom": 1.567, "share_of_its_oxygens_on_Si": 0.8, "share_of_its_oxygens_on_Hf": 0.3}, "Ra": {"effective_coordination_number": 5.69, "oxygen_bond_angstrom": 2.833, "share_of_its_oxygens_on_Si": 0.57, "share_of_its_oxygens_on_Hf": 0.57}}, "Si_O_Si_bridges": 40, "oxygens_on_one_Si": 16, "O_O_bonds": 0}, "structure_from_the_learned_potentials": {"cell_angstrom": [10.5, 10.5, 29.0], "elements": "Si O O Si O O O O O O O O O O Si O O O O Si O Si O Si O O O Si O O Si O Si Si O O O O O Si O O Si Si Si Si Si O O O O O O Si Si O O O Si Si Si Si O O O O O O Si Si O O O O O Hf O O Hf Hf O O O Hf Hf O Hf O Hf O O Hf O O O O O O O O O O Hf Hf O Hf O Hf Hf Hf O O Hf O O O O O O O O Hf O O O O O O Hf O O Hf O Hf Hf O Hf O Hf Hf Hf O O O Ra O Be Be Be O Ra O O Ra Be O O O O Ra", "tags": "0110000011001011011111110101001001100110111010111110011011000011000001101222211212122212221112222212212111211111211122111211212112221111222121221111111111111111", "positions_angstrom": [[5.218, 5.362, 8.056], [0.987, 6.096, 11.643], [8.122, 3.712, 9.403], [4.324, 3.213, 6.167], [1.137, 1.319, 5.983], [6.629, 0.207, 6.185], [0.399, 10.289, 8.137], [4.559, 6.758, 7.497], [2.924, 2.558, 10.1], [2.193, 0.422, 15.191], [2.836, 3.386, 5.525], [2.194, 7.564, 6.713], [0.655, 8.046, 10.047], [7.838, 1.337, 8.302], [1.87, 3.521, 9.316], [9.401, 5.918, 10.099], [4.456, 1.588, 6.296], [9.156, 9.6, 9.832], [3.496, 6.936, 10.971], [8.62, 10.415, 11.189], [5.517, 5.742, 9.655], [4.54, 9.711, 9.484], [4.138, 0.314, 10.587], [6.058, 2.906, 15.597], [0.028, 6.51, 5.564], [7.326, 9.618, 11.68], [10.154, 7.907, 7.718], [10.33, 6.979, 10.961], [5.563, 3.87, 5.291], [4.366, 4.037, 7.589], [5.648, 3.46, 12.837], [4.326, 9.26, 6.344], [7.028, 4.199, 5.993], [9.454, 4.622, 9.115], [7.871, 7.857, 14.202], [3.38, 8.829, 8.709], [7.637, 2.713, 6.201], [5.456, 8.488, 10.127], [4.676, 2.386, 12.092], [1.472, 2.885, 6.261], [2.833, 4.574, 12.093], [6.937, 6.898, 11.728], [3.634, 7.202, 15.354], [0.607, 7.782, 6.394], [3.186, 4.818, 13.669], [0.201, 0.11, 6.516], [8.192, 6.938, 12.956], [6.647, 4.372, 16.144], [9.686, 0.351, 12.306], [4.765, 4.492, 13.718], [4.678, 6.212, 16.004], [1.792, 2.91, 7.853], [9.182, 0.542, 6.204], [2.466, 5.746, 11.048], [7.354, 2.239, 9.549], [9.522, 5.233, 7.614], [5.726, 2.389, 9.714], [0.219, 3.657, 9.68], [10.381, 8.952, 8.95], [7.81, 1.194, 6.701], [5.103, 0.162, 6.737], [3.623, 8.076, 7.283], [2.355, 5.05, 9.557], [8.046, 1.482, 10.8], [5.194, 0.178, 8.345], [0.514, 9.245, 5.68], [6.644, 5.122, 7.288], [0.252, 3.848, 5.788], [9.777, 5.136, 6.027], [4.373, 1.937, 10.579], [2.204, 3.827, 14.482], [8.309, 4.967, 5.305], [2.044, 4.066, 18.112], [5.445, 8.342, 21.884], [5.447, 5.623, 21.7], [1.949, 6.877, 23.282], [1.948, 5.624, 21.7], [5.199, 4.422, 18.073], [9.039, 5.769, 19.53], [5.443, 1.622, 23.273], [6.355, 6.515, 18.016], [3.694, 0.329, 23.638], [3.661, 9.584, 20.107], [7.194, 9.46, 22.17], [0.196, 4.214, 22.188], [1.943, 3.097, 21.891], [3.142, 9.666, 16.536], [7.192, 2.769, 23.708], [8.942, 1.622, 23.276], [8.945, 3.1, 21.895], [0.421, 2.63, 16.356], [3.878, 2.921, 18.543], [0.462, 1.597, 19.458], [7.194, 8.024, 23.704], [1.939, 0.373, 21.687], [8.949, 5.628, 21.706], [8.942, 0.375, 21.687], [1.947, 8.344, 21.884], [0.546, 6.6, 18.743], [0.193, 2.768, 23.709], [5.444, 0.371, 21.686], [3.74, 4.325, 20.098], [3.695, 4.212, 22.18], [2.034, 0.293, 19.54], [0.161, 4.429, 20.039], [5.303, 5.825, 19.541], [3.697, 8.025, 23.703], [2.063, 5.595, 19.543], [7.19, 3.398, 18.039], [0.078, 3.144, 18.293], [9.067, 4.598, 17.829], [3.602, 6.778, 19.286], [5.446, 6.876, 23.283], [4.776, 10.005, 17.677], [4.338, 8.671, 15.134], [5.805, 2.097, 18.869], [7.192, 0.327, 23.643], [3.699, 5.58, 23.655], [2.696, 1.438, 17.643], [6.465, 2.67, 14.009], [4.458, 2.683, 16.009], [3.696, 9.46, 22.166], [8.673, 2.277, 18.809], [8.718, 7.593, 19.035], [7.196, 5.58, 23.66], [3.603, 1.586, 19.967], [8.946, 8.346, 21.892], [0.155, 9.627, 20.046], [9.026, 0.447, 19.545], [5.446, 3.096, 21.889], [0.203, 5.581, 23.663], [1.942, 1.622, 23.275], [7.252, 4.658, 19.927], [5.267, 0.241, 19.536], [2.332, 2.263, 15.82], [1.665, 9.552, 17.949], [0.197, 9.462, 22.168], [0.191, 0.327, 23.643], [8.948, 6.879, 23.288], [10.379, 8.465, 18.166], [7.195, 4.214, 22.185], [7.168, 10.066, 19.939], [3.693, 2.77, 23.704], [0.2, 8.025, 23.702], [6.859, 8.53, 16.592], [2.386, 7.733, 16.262], [4.715, 7.077, 10.156], [6.619, 8.406, 11.233], [5.68, 5.489, 16.87], [9.168, 10.118, 17.783], [10.403, 5.797, 15.501], [2.927, 6.368, 14.09], [8.776, 5.472, 13.302], [9.668, 3.172, 12.403], [6.456, 5.534, 11.042], [9.952, 8.076, 16.29], [7.04, 1.982, 16.493], [9.428, 7.679, 12.078], [6.582, 4.218, 11.778], [9.825, 10.2, 14.887]]}, "structure_after_r2SCAN": {"cell_angstrom": [10.5, 10.5, 29.0], "elements": "Si O O Si O O O O O O O O O O Si O O O O Si O Si O Si O O O Si O O Si O Si Si O O O O O Si O O Si Si Si Si Si O O O O O O Si Si O O O Si Si Si Si O O O O O O Si Si O O O O O Hf O O Hf Hf O O O Hf Hf O Hf O Hf O O Hf O O O O O O O O O O Hf Hf O Hf O Hf Hf Hf O O Hf O O O O O O O O Hf O O O O O O Hf O O Hf O Hf Hf O Hf O Hf Hf Hf O O O Ra O Be Be Be O Ra O O Ra Be O O O O Ra", "tags": "0110000011001011011111110101001001100110111010111110011011000011000001101222211212122212221112222212212111211111211122111211212112221111222121221111111111111111", "positions_angstrom": [[5.218, 5.362, 8.056], [1.03, 6.085, 11.637], [8.121, 3.709, 9.397], [4.324, 3.213, 6.167], [1.137, 1.319, 5.983], [6.629, 0.207, 6.185], [0.399, 10.289, 8.137], [4.559, 6.758, 7.497], [2.939, 2.518, 10.053], [2.226, 0.043, 15.118], [2.836, 3.386, 5.525], [2.194, 7.564, 6.713], [0.663, 8.041, 10.033], [7.838, 1.337, 8.302], [1.861, 3.502, 9.327], [9.434, 5.904, 10.089], [4.456, 1.588, 6.296], [9.154, 9.601, 9.808], [3.535, 6.874, 11.0], [8.584, 10.388, 11.175], [5.523, 5.703, 9.65], [4.558, 9.682, 9.48], [4.14, 0.275, 10.573], [6.089, 2.571, 15.509], [0.028, 6.51, 5.564], [7.262, 9.596, 11.57], [10.154, 7.907, 7.718], [10.364, 6.952, 10.961], [5.563, 3.87, 5.291], [4.366, 4.037, 7.589], [5.684, 3.347, 12.802], [4.326, 9.26, 6.344], [7.028, 4.199, 5.993], [9.475, 4.6, 9.13], [7.822, 7.953, 14.091], [3.38, 8.829, 8.709], [7.637, 2.713, 6.201], [5.458, 8.435, 10.088], [4.7, 2.3, 12.054], [1.472, 2.885, 6.261], [2.865, 4.461, 12.035], [6.965, 6.842, 11.69], [3.62, 6.828, 15.417], [0.607, 7.782, 6.394], [3.186, 4.543, 13.634], [0.201, 0.11, 6.516], [8.218, 6.934, 12.96], [6.623, 4.008, 16.137], [9.617, 0.287, 12.315], [4.786, 4.336, 13.692], [4.591, 5.77, 16.061], [1.792, 2.91, 7.853], [9.182, 0.542, 6.204], [2.494, 5.69, 11.063], [7.352, 2.241, 9.547], [9.522, 5.233, 7.614], [5.719, 2.384, 9.673], [0.222, 3.629, 9.678], [10.381, 8.952, 8.95], [7.81, 1.194, 6.701], [5.103, 0.162, 6.737], [3.623, 8.076, 7.283], [2.368, 5.028, 9.549], [8.002, 1.457, 10.79], [5.194, 0.178, 8.345], [0.514, 9.245, 5.68], [6.644, 5.122, 7.288], [0.252, 3.848, 5.788], [9.777, 5.136, 6.027], [4.376, 1.898, 10.539], [2.251, 3.469, 14.382], [8.309, 4.967, 5.305], [2.048, 3.61, 18.098], [5.443, 7.864, 21.878], [5.444, 5.145, 21.693], [1.946, 6.4, 23.275], [1.945, 5.146, 21.693], [5.177, 3.953, 18.057], [9.038, 5.297, 19.507], [5.441, 1.144, 23.266], [6.348, 6.045, 18.038], [3.691, -0.149, 23.631], [3.659, 9.12, 20.104], [7.192, 8.982, 22.164], [0.193, 3.737, 22.181], [1.94, 2.619, 21.884], [3.144, 9.312, 16.528], [7.189, 2.291, 23.701], [8.94, 1.144, 23.269], [8.942, 2.622, 21.888], [0.466, 2.255, 16.299], [3.872, 2.459, 18.549], [0.475, 1.135, 19.395], [7.192, 7.546, 23.697], [1.936, -0.104, 21.68], [8.946, 5.15, 21.699], [8.939, -0.103, 21.68], [1.944, 7.866, 21.877], [0.561, 6.112, 18.666], [0.19, 2.291, 23.702], [5.441, -0.107, 21.679], [3.73, 3.85, 20.098], [3.692, 3.734, 22.173], [2.025, -0.184, 19.548], [0.163, 3.957, 20.024], [5.298, 5.35, 19.537], [3.694, 7.548, 23.696], [2.057, 5.123, 19.537], [7.189, 2.948, 17.997], [0.067, 2.69, 18.252], [9.067, 4.129, 17.812], [3.591, 6.303, 19.315], [5.443, 6.398, 23.276], [4.768, 9.57, 17.692], [4.335, 8.272, 15.172], [5.801, 1.62, 18.801], [7.189, -0.15, 23.636], [3.696, 5.103, 23.648], [2.768, 1.012, 17.537], [6.563, 2.518, 13.899], [4.494, 2.29, 15.799], [3.693, 8.982, 22.16], [8.666, 1.8, 18.751], [8.757, 7.13, 19.043], [7.194, 5.103, 23.654], [3.598, 1.117, 19.95], [8.944, 7.869, 21.886], [0.168, 9.166, 20.041], [9.034, -0.015, 19.526], [5.443, 2.618, 21.882], [0.201, 5.104, 23.656], [1.939, 1.144, 23.268], [7.249, 4.174, 19.914], [5.272, -0.221, 19.523], [2.382, 1.868, 15.736], [1.66, 9.149, 17.928], [0.194, 8.984, 22.162], [0.188, -0.151, 23.637], [8.946, 6.401, 23.282], [10.395, 7.998, 18.118], [7.192, 3.736, 22.178], [7.167, 9.602, 19.92], [3.69, 2.292, 23.697], [0.197, 7.547, 23.695], [6.915, 8.146, 16.647], [2.365, 7.35, 16.309], [4.739, 7.03, 10.175], [6.62, 8.335, 11.205], [5.651, 5.074, 16.894], [9.176, 9.655, 17.783], [10.755, 5.384, 15.585], [2.861, 6.052, 14.138], [8.785, 5.489, 13.357], [9.256, 3.044, 12.626], [6.495, 5.476, 11.042], [9.948, 7.612, 16.274], [7.074, 1.614, 16.364], [9.439, 7.659, 12.047], [6.616, 4.139, 11.756], [9.832, 9.819, 14.852]]}, "run_times": ["melt and quench of 2 cells with the learned potential PET-MAD, 64 runs (160 atoms): 2,158 to 6,108 s each on 4 vCPUs (AMD EPYC, Intel Xeon).", "r²SCAN relaxation, 128 runs (160 atoms): 242 to 1,417 s each on 16 vCPUs (AMD EPYC, Intel Xeon).", "HSE06 single point, 4 runs (160 atoms): 644 to 973 s each on 16 vCPUs (AMD EPYC, Intel Xeon)."]}